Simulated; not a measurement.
{"formula": "C5H7I3N2", "space_group": "P-1", "property": "refractive index and optical absorption", "method": {"name": "r²SCAN+rVV10 by independent particles, moved to HSE06's gap, without excitons, local fields, phonons or spin–orbit coupling", "program": "dft", "known_error": "In our tests on three crystals of molecules or rare-gas atoms the refractive index was 6 to 9% too high, partly because their relaxed cells are denser than the measured ones."}, "notes": ["Local fields, which are strong in a molecule or a molecular ion, would lower the index most along its bonds, and can halve the birefringence. If p, d or f levels of I form a band edge, spin–orbit coupling mixes them, which can shrink the spread between polarisations.", "The onsets rest on HSE06's gap, which is too narrow in such crystals, and leave out excitons, which lower a real edge and so take back much of that error, or reverse it. In our two tests, that gap lay 0.3 and 0.4 eV above the measured edge of absorption.", "Coordinates of k are in the reciprocal axes of the conventional cell.", "The remaining notes are on the crystal's structure and ground state.", "With spin–orbit coupling a gap in r²SCAN+rVV10 is usually too narrow, so it needn't be nearer the real one than the gap without."], "caution": "Some of these results are doubtful; see the notes after them.", "values": {"refractive_index_at_long_wavelengths": 2.22, "electronic_permittivity": 4.91, "refractive_index_at_589_nm": 2.66, "refractive_index_at_589_nm_by_polarisation": {"at 44° from b": 1.9, "at 12° from a": 1.97, "at 10° from c": 3.7}, "birefringence_at_long_wavelengths": 0.964, "birefringence_at_589_nm": 1.802, "abbe_number": null, "onset_of_direct_absorption_at_1_per_μm_eV": 2.5, "onset_above_band_gap_eV": 0.16, "onset_of_direct_absorption_at_10_per_μm_eV": 2.5, "direct_absorption_at_589_nm_per_μm": 0, "efficiency_of_an_ideal_solar_cell_0.5_μm_thick_by_direct_absorption_percent": 11.6}, "structure": {"cell": {"a": 8.074, "b": 8.908, "c": 9.164, "alpha": 118.05, "beta": 91.47, "gamma": 109.59}, "sites": [["C", "2i", 0.0356, 0.1025, 0.3234], ["C", "2i", 0.0488, 0.815, 0.0272], ["C", "2i", 0.1016, 0.0758, 0.7477], ["C", "2i", 0.1751, 0.1315, 0.2444], ["C", "2i", 0.1844, 0.9856, 0.0945], ["H", "2i", 0.0278, 0.2135, 0.4399], ["H", "2i", 0.0414, 0.6936, 0.9118], ["H", "2i", 0.1876, 0.3417, 0.9477], ["H", "2i", 0.2796, 0.2693, 0.2993], ["H", "2i", 0.2552, 0.0145, 0.5732], ["H", "2i", 0.2952, 1.0059, 0.0326], ["H", "2i", 0.3372, 0.246, 0.7324], ["N", "2i", 0.0901, 0.2115, 0.8954], ["N", "2i", 0.2399, 0.1169, 0.6778], ["I", "2i", 0.2481, 0.6966, 0.3137], ["I", "2i", 0.3141, 0.6576, 0.6071], ["I", "2i", 0.4103, 0.6265, 0.9021]], "relaxed_in": "r²SCAN+rVV10", "starting_structure": "a measured one from the Crystallography Open Database"}, "ground_state": {"method": "r²SCAN+rVV10", "program": "dft", "energy_above_hull_meV_per_atom": 168, "magnetic_order": "none"}, "notes_on_the_results": {"notes": ["Every transition is moved up by 0.52 eV, which makes the least direct gap 2.50 eV, as in HSE06. The band gap in HSE06 is 2.34 eV, and without phonons nothing is absorbed between the two.", "The transition across r²SCAN+rVV10's least direct gap, at a point near k = (0, 0.43, −0.42), is allowed: its Kane energy 2|p|²/m is 1.56 eV, as a mean over polarisations.", "Some polarisation reaches 1 per μm at 2.50 eV, and at 3.62 eV all of them do, a spread of 1.12 eV. The first polarisation lies at 6° from c and the last at 49° from b, 88° apart.", "Up to 10 eV, the mean ε₂, smoothed by 0.1 eV, has 5 peaks, of which the lowest in energy and the most prominent are 7.2 at 3.1 eV, 2.6 at 5.3 eV, 1.6 at 6.6 eV and 4.3 at 7.6 eV.", "The mean index rises by 0.7866 from 656 to 486 nm, for an Abbe number of 2.1, which doesn't count, since the crystal absorbs at or near those wavelengths.", "Sunlight (AM1.5G) offers 8.3 mA/cm² above the band gap of 2.34 eV, of which a film 500 nm thick on a mirror, with no reflection at its front, absorbs 6.2 by direct transitions. With only the radiative loss of a perfect absorber with that gap, a film's efficiency would be 11.6%.", "Spin–orbit coupling, which is left out, narrows the least direct gap by 0.18 eV, and may move the onsets by as much.", "The remaining notes are on the crystal's structure and ground state.", "In our tests on crystals of molecules, so narrow a gap in r²SCAN+rVV10 was typically 25 to 40% narrower than HSE06's, which may itself be too narrow."]}, "run_times": {"this_property": ["HSE06 single point with band energies (34 atoms, 3×3×3 k-mesh, bands at 12 k-points): 43 s on 32 vCPUs (Intel Xeon).", "r²SCAN+rVV10 single point with independent-particle optics (34 atoms, 36 k-points, 198 bands, k·p interpolation between the k-points): 96 s on 16 vCPUs (Intel Xeon).", "r²SCAN+rVV10 single point with independent-particle optics (34 atoms, 36 k-points, 1 k-point for the optics, 50 empty bands): 39 s on 16 vCPUs (Intel Xeon).", "Together these used 59 vCPU-minutes."]}}